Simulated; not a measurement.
{"formula": "HgGeSe", "space_group": "P2_1/m", "property": "band gap", "method": {"name": "HSE06, without phonons or spin–orbit coupling, but for the values that name the coupling", "program": "dft", "known_error": "In our tests HSE06 closed several narrow gaps, of up to 0.3 eV, and an optical one of 0.75 eV. A zero can also be false where the real crystal has a lower symmetry."}, "notes": ["The calculation keeps the crystal's symmetry, so it could miss a gap that needs orbitals or charges to order, or atoms to pair."], "caution": "The crystal's structure or ground state is in some doubt; see the notes after the results.", "values": {"band_gap_eV": 0.0, "band_gap_with_spin_orbit_eV": 0.0}, "structure": {"cell": {"a": 4.224, "b": 3.904, "c": 8.849, "beta": 89.88}, "sites": [["Hg", "2e", 0.2521, 0.25, 0.474], ["Ge", "2e", 0.1779, 0.25, 0.1488], ["Se", "2e", 0.232, 0.25, 0.8503]], "relaxed_in": "r²SCAN+rVV10", "starting_structure": "a calculated one from the Alexandria database"}, "ground_state": {"method": "r²SCAN+rVV10", "program": "dft", "energy_above_hull_meV_per_atom": 70, "band_gap_eV": 0.0, "band_gap_with_spin_orbit_eV": 0.0, "magnetic_order": "none"}, "notes_on_the_results": {"notes": ["When HSE06 is made self-consistent with spin–orbit coupling, there is still no gap.", "The remaining notes are on the crystal's structure and ground state.", "The crystal's relaxation moved far from the starting structure."]}, "run_times": {"this_property": ["HSE06 single point with band energies (6 atoms, 120 k-points, bands at 7 k-points): 90 s on 16 vCPUs (AMD EPYC).", "r²SCAN+SOC single point with band energies (6 atoms, 196 k-points, with a search for the band edges over many further k-points): 15 s on 16 vCPUs (AMD EPYC).", "HSE06+SOC single point with band energies (6 atoms, 120 k-points, bands at 3 k-points): 28 min on 16 vCPUs (AMD EPYC).", "r²SCAN single point, 2 runs (6 atoms): 7 s (64 k-points) and 18 s (576 k-points) on 4 vCPUs (AMD EPYC).", "r²SCAN single point with band energies (6 atoms, 294 k-points, bands at 400 k-points): 10 s on 16 vCPUs (AMD EPYC).", "Together these used 7.9 vCPU-hours."]}}